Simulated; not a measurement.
{"formula": "MnNiPtCu", "space_group": "F-43m", "property": "magnetocrystalline anisotropy and orbital moments", "method": {"name": "r²SCAN with spin–orbit coupling, by second variation with a local stand-in for r²SCAN's exchange–correlation kernel in the spins' response", "program": "dft", "known_error": "We haven't tested its orbital moments against measurements."}, "notes": ["These values belong to the calculated collinear order, which may well not be the real one, and another order would have others.", "Orbital moments are means over a site's atoms, within atomic spheres, in second variation, and positive where parallel to the atom's spin.", "The finest k-mesh has 729 points, with 42 empty bands and a smearing of 0.1 eV.", "The remaining notes are on the crystal's structure and ground state.", "r²SCAN can give a metal moments that are too large, or that the real one lacks, and can choose the wrong order."], "structure": {"cell": {"a": 5.921}, "sites": [["Mn", "4a", 0, 0, 0], ["Ni", "4c", 0.25, 0.25, 0.25], ["Pt", "4d", 0.75, 0.75, 0.75], ["Cu", "4b", 0.5, 0.5, 0.5]], "relaxed_in": "r²SCAN", "starting_structure": "a calculated one from the Alexandria database"}, "values": {"anisotropy_constant_MJ_per_m3": null, "spin_magnetisation_T": 1.05, "orbital_moments_μB": {"spins along a": {"Mn": 0.015, "Ni": 0.024, "Pt": 0.027, "Cu": 0.006}}}, "ground_state": {"method": "r²SCAN", "program": "dft", "energy_above_hull_meV_per_atom": 111, "magnetic_order": "ferromagnetic"}, "notes_on_the_results": {"notes": ["Spin–orbit coupling is added to the collinear state by second variation. In r²SCAN the spin moments within atomic spheres are Mn 3.79, Ni 0.74, Pt 0.25, Cu −0.04 μB.", "The crystal and its order are cubic, so to second order in the coupling no direction is favoured. The fourth-order constant that is left isn't calculated. In a metal it is usually some hundredths of a MJ/m³, but can be much more where an atom has a large orbital moment."]}, "run_times": {"this_property": ["r²SCAN single point with force-theorem magnetic anisotropy (4 atoms, 9×9×9 k-mesh, spin-polarised): 41 s on 4 vCPUs (Intel Xeon)."]}}